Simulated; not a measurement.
{"formula": "Ag3Se2", "space_group": "C2/m", "property": "orbital make-up of the electronic states", "method": {"name": "r²SCAN, with Löwdin's projections of the states", "program": "our DFT code", "known_error": "In our tests on 61 crystals, our DFT code and VASP agreed within 0.05 eV on a centre and 1 point on a share nine times in ten, but another choice of orbitals often changes a share by 10 to 60% of itself, and typically moves a centre by 0.1 eV, or by 0.3 for an early metal's d and 0.7 for a metal's p."}, "notes": ["Our DFT code projects the states on free atoms' orbitals, made orthogonal by Löwdin's method, and our own script averages over energy, so counts and shares are approximate.", "A shell's centre is the mean energy of the middle 80% of its filled states, over all its element's atoms, and its marks are the means around their 10% and 90% points. Its count includes its share of the bonds, so a formally empty shell has one too.", "Energies are from the Fermi level, and states are counted down to −12 eV, or −17 for Se 4p. A shell may have gaps between its marks, so its centre is a mean and needn't be a level. Weight in a distant band can pull a mark far out, and the centre too.", "Densities of states are of both spins, and are converged to about 5%, except beside narrow peaks and in dips. Those at the Fermi level are averaged over about 0.1 eV, so beside a steep edge they take in its tail.", "The rest of the states lies in shells that aren't named, such as most elements' outer s, or in no orbital, as between the atoms. Most metals' empty p shells aren't projected on, so their neighbours' counts and shares take in part of that weight.", "These states are calculated without spin–orbit coupling, which would split Se 4p."], "structure": {"cell": {"a": 13.874, "b": 4.065, "c": 9.481, "beta": 130.38}, "sites": [["Ag", "2a", 0, 0, 0], ["Ag", "2d", 0, 0.5, 0.5], ["Ag", "4i", 0.1101, 0, 0.8013], ["Ag", "4i", 0.1833, 0, 0.5544], ["Se", "4i", 0.2472, 0, 0.1848], ["Se", "4i", 0.438, 0, 0.7214]], "relaxed_in": "r²SCAN", "starting_structure": "a calculated one from the Alexandria database"}, "values": {"filled_shells": {"Ag 4d": {"electrons_per_atom": 9.8, "centre_eV": -4.08, "lower_mark_eV": -5.4, "upper_mark_eV": -2.6}, "Se 4p": {"electrons_per_atom": 4.8, "centre_eV": -2.93, "lower_mark_eV": -5.6, "upper_mark_eV": -0.4}}, "states_at_the_fermi_level_per_eV_per_atom": 0.61, "mean_states_per_eV_per_atom_in_ranges_from_the_fermi_level": {"−1.5 to 0 eV": 0.57, "−0.3 to 0 eV": 0.66, "0 to 0.3 eV": 0.4, "0 to 1.5 eV": 0.15}, "shares_at_the_fermi_level_percent": {"Se 4p": 72, "Ag 4d": 22, "the rest": 6}, "states_at_the_fermi_level_per_eV_per_atom_of_its_element": {"Ag 4d": 0.23, "Se 4p": 1.1}}, "ground_state": {"method": "r²SCAN", "program": "our DFT code", "energy_above_hull_meV_per_atom": 54, "magnetic_order": "none"}, "notes_on_the_results": {"notes": ["Within 1.5 eV of the Fermi level the density of states, per eV and atom and averaged over about 0.1 eV, is highest (0.68) at −0.30 eV. Within 1.5 eV of the Fermi level it is lowest (0.013) at +1.00 eV."]}, "run_times": {"this_property": ["Our DFT code, r²SCAN single point with density of states (10 atoms, 10×10×10 k-mesh, 18×18×18 k-mesh for the density of states): 5.2 min on 16 vCPUs (Intel Xeon)."]}}